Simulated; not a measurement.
{"formula": "CaPd6Ga4", "space_group": "P-6m2", "property": "electric field gradients and quadrupole couplings", "method": {"name": "r²SCAN", "program": "our DFT code", "known_error": "In our tests on 74 crystals, 83 quadrupole couplings of various elements lay typically 10% from the measured ones, and within 25% four times in five, though small ones can be far off."}, "notes": ["The gradients are for atoms at rest. Vzz is the tensor's principal value of largest size. A coupling is the size of eQVzz/h, for the isotope's tabulated quadrupole moment Q (Stone, IAEA, INDC(NDS)-0833, 2021). A site's number counts its element's sites in the structure's order."], "caution": "Some of these results are doubtful; see the notes after them.", "values": {"sites": {"Ca": {"Vzz_1e21_V_per_m2": -1.39, "asymmetry": 0.0, "isotope": "43Ca", "quadrupole_coupling_size_MHz": 1.38, "highest_NQR_line_MHz": 0.295}, "Pd1": {"Vzz_1e21_V_per_m2": -2.79, "asymmetry": 0.76, "isotope": "105Pd", "quadrupole_coupling_size_MHz": 44.6, "highest_NQR_line_MHz": 12.3}, "Pd2": {"Vzz_1e21_V_per_m2": -4.2, "asymmetry": 0.18, "isotope": "105Pd", "quadrupole_coupling_size_MHz": 67.1, "highest_NQR_line_MHz": 20.0}, "Ga1": {"Vzz_1e21_V_per_m2": 1.38, "asymmetry": 0.0, "Vzz_axis": "along c", "isotope": "69Ga", "quadrupole_coupling_size_MHz": 5.69, "highest_NQR_line_MHz": 2.84}, "Ga2": {"Vzz_1e21_V_per_m2": 5.25, "asymmetry": 0.65, "Vzz_axis": "at right angles to c", "isotope": "69Ga", "quadrupole_coupling_size_MHz": 21.7, "highest_NQR_line_MHz": 11.6}}}, "structure": {"cell": {"a": 7.295, "c": 3.893}, "sites": [["Ca", "1a", 0, 0, 0], ["Pd", "3j", 0.5329, 0.4671, 0], ["Pd", "3k", 0.199, 0.801, 0.5], ["Ga", "1c", "1/3", "2/3", 0], ["Ga", "3k", 0.7999, 0.2001, 0.5]], "relaxed_in": "r²SCAN", "starting_structure": "a calculated one from the Alexandria database"}, "ground_state": {"method": "r²SCAN", "program": "our DFT code", "energy_above_hull_meV_per_atom": 0, "magnetic_order": "none"}, "notes_on_the_results": {"notes": ["By Löwdin's projections, Ga1's p orbital along the axis of Vzz holds 0.71 electrons, and the two across it 0.76 each on average; Ga2's p orbital along the axis of Vzz holds 0.69 electrons, and the two across it 0.77 each on average. These counts move charge from anions to cations, so they compare only between sites with like neighbours, and to about 0.03 electron. In our tests an imbalance of under 0.2 electron followed the gradient poorly.", "The gradient at Pd1 and Pd2 is what is left of large parts that cancel. In our repeats of gradients over 0.3 × 10²¹ V/m² that passed our other checks, our DFT code's and VASP's sizes differed by over a quarter at 3 of 36 sites of Pd and 12 of 55 of Pt.", "At Ca, Pd1 and Pd2, a coarser mesh of k-points may change the gradient by up to a quarter, or by 0.04 × 10²¹ V/m² where it is small."]}, "run_times": {"this_property": ["Our DFT code, r²SCAN single point with electric field gradients (11 atoms, 1,296 k-points): 16 s on 16 vCPUs (AMD EPYC).", "Our DFT code, r²SCAN single point with electric field gradients (11 atoms, 637 k-points): 38 s on 4 vCPUs (AMD EPYC).", "Our DFT code, r²SCAN single point (11 atoms, 637 k-points): 43 s on 4 vCPUs (AMD EPYC).", "Together these used 9.7 vCPU-minutes."]}}